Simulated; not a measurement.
{"series": "Reduction of Cu(II) with n × imidazole, at a net charge of +2, to Cu(I), with no proton", "what_changes": "the number of ligands, n", "about": "These values are gathered from the members' own records, and the series may have further members that aren't given here. A pair of members is compared in the methods that have both. The methods disagree on it if two put it in opposite orders, each by more than any stated margin, and it's otherwise too close to tell if one is within that margin. Signs are counted likewise. A percentage is null where the mean size is within the margin. Agreement between methods doesn't show that they're right.", "quantities": [{"quantity": "standard potential against the hydrogen electrode, in V, with 12 outer waters", "methods_and_checks": ["Single points in def2-TZVPD and SMD water, with any CCSD(T) in a local approximation (DLPNO) and near its basis limit, on B3LYP-D4's structures and vibrations of the lowest forms that a learned potential proposed, at 25 °C. Any CCSD(T) has ωB97M-V's outer waters. All methods share their arrangements, which scatter by about 6 kJ/mol a solute, so small differences between members may be chance. Against 76 potentials that were measured, or follow from measured constants, ωB97M-V's values with 12 outer waters were 0.20 V off on average (34% of their mean size), with a mean error of +0.12. The other methods' average misses were: PBE0-D3(BJ) 0.19, r²SCAN-D4 0.31, CCSD(T) 0.08 (on 12). Between like-charged cases that differ only in the ion or the ligand, the 104 changes were off by 35% of their measured mean size, and 96% of the 83 of 0.2 V or more had the right sign. Within one oxidation state, the 46 changes were off by 14% of their measured mean size, and 100% of the 35 of 0.2 V or more had the right sign. The check of ωB97M-V, whose marks were 0.3 V, 50% and 85%, was passed."], "members": [{"member": "n = 1", "note": "[Cu(C₃H₄N₂)(H₂O)₄]²⁺ + e⁻ ⇌ [Cu(C₃H₄N₂)(H₂O)₂]⁺ + 2 H₂O. Its record lists a doubt.", "ωB97M-V": 0.21, "PBE0-D3(BJ)": 0.29, "r²SCAN-D4": 0.09}, {"member": "n = 2", "note": "[Cu(C₃H₄N₂)₂(H₂O)₃]²⁺ + e⁻ ⇌ [Cu(C₃H₄N₂)₂]⁺ + 3 H₂O.", "ωB97M-V": 0.25, "PBE0-D3(BJ)": 0.43, "r²SCAN-D4": 0.14}, {"member": "n = 3", "note": "[Cu(C₃H₄N₂)₃(H₂O)₂]²⁺ + e⁻ ⇌ [Cu(C₃H₄N₂)₃]⁺ + 2 H₂O.", "ωB97M-V": 0.13, "PBE0-D3(BJ)": 0.21, "r²SCAN-D4": 0.03}], "agreement": {"margin": 0.05, "all methods": {"on_each_member's_sign": {"agree": 2, "disagree": 0, "too_close_to_tell": 1}, "on_each_pair's_order": {"agree": 2, "disagree": 0, "too_close_to_tell": 1}}, "PBE0-D3(BJ) against ωB97M-V": {"on_each_member's_sign": {"agree": 3, "disagree": 0}, "on_each_pair's_order": {"agree": 2, "disagree": 0, "too_close_to_tell": 1}, "mean_difference": 0.113, "mean_absolute_difference_as_percent_of_the_mean_size": 57.6, "mean_absolute_difference_in_changes_between_members_as_percent_of_their_mean_size": 83.3}, "r²SCAN-D4 against ωB97M-V": {"on_each_member's_sign": {"agree": 2, "disagree": 0, "too_close_to_tell": 1}, "on_each_pair's_order": {"agree": 2, "disagree": 0, "too_close_to_tell": 1}, "mean_difference": -0.11, "mean_absolute_difference_as_percent_of_the_mean_size": 55.9, "mean_absolute_difference_in_changes_between_members_as_percent_of_their_mean_size": 16.7}}}, {"quantity": "standard potential against the hydrogen electrode, in V, with no outer waters", "methods_and_checks": ["Single points in def2-TZVPD and SMD water, with any CCSD(T) in a local approximation (DLPNO) and near its basis limit, on B3LYP-D4's structures and vibrations of the lowest forms that a learned potential proposed, at 25 °C. Each species' form was chosen by ωB97M-V, allowing for outer waters, and so needn't be its lowest without them, or in another method. Against 76 potentials that were measured, or follow from measured constants, ωB97M-V's values with no outer waters were 0.47 V off on average (83% of their mean size), with a mean error of +0.43. The other methods' average misses were: PBE0-D3(BJ) 0.36, r²SCAN-D4 0.27, LC-ωPBE-D3(BJ) 0.44, CCSD(T) 0.29 (on 12). Between like-charged cases that differ only in the ion or the ligand, the 104 changes were off by 29% of their measured mean size, and 99% of the 83 of 0.2 V or more had the right sign. Within one oxidation state, the 46 changes were off by 18% of their measured mean size, and 100% of the 35 of 0.2 V or more had the right sign. The check of ωB97M-V, whose marks were 0.3 V, 50% and 85%, was missed."], "members": [{"member": "n = 1", "note": "[Cu(C₃H₄N₂)(H₂O)₄]²⁺ + e⁻ ⇌ [Cu(C₃H₄N₂)(H₂O)₂]⁺ + 2 H₂O. Its record lists a doubt.", "ωB97M-V": 0.83, "PBE0-D3(BJ)": 0.64, "r²SCAN-D4": 0.48, "LC-ωPBE-D3(BJ)": 0.85}, {"member": "n = 2", "note": "[Cu(C₃H₄N₂)₂(H₂O)₄]²⁺ + e⁻ ⇌ [Cu(C₃H₄N₂)₂]⁺ + 4 H₂O.", "ωB97M-V": 0.92, "PBE0-D3(BJ)": 0.8, "r²SCAN-D4": 0.59, "LC-ωPBE-D3(BJ)": 1.02}, {"member": "n = 3", "note": "[Cu(C₃H₄N₂)₃(H₂O)₂]²⁺ + e⁻ ⇌ [Cu(C₃H₄N₂)₃]⁺ + 2 H₂O.", "ωB97M-V": 0.5, "PBE0-D3(BJ)": 0.33, "r²SCAN-D4": 0.17, "LC-ωPBE-D3(BJ)": 0.5}], "agreement": {"margin": 0.05, "all methods": {"on_each_member's_sign": {"agree": 3, "disagree": 0}, "on_each_pair's_order": {"agree": 3, "disagree": 0}}, "PBE0-D3(BJ) against ωB97M-V": {"on_each_member's_sign": {"agree": 3, "disagree": 0}, "on_each_pair's_order": {"agree": 3, "disagree": 0}, "mean_difference": -0.16, "mean_absolute_difference_as_percent_of_the_mean_size": 21.3, "mean_absolute_difference_in_changes_between_members_as_percent_of_their_mean_size": 16.7}, "r²SCAN-D4 against ωB97M-V": {"on_each_member's_sign": {"agree": 3, "disagree": 0}, "on_each_pair's_order": {"agree": 3, "disagree": 0}, "mean_difference": -0.337, "mean_absolute_difference_as_percent_of_the_mean_size": 44.9, "mean_absolute_difference_in_changes_between_members_as_percent_of_their_mean_size": 4.8}, "LC-ωPBE-D3(BJ) against ωB97M-V": {"on_each_member's_sign": {"agree": 3, "disagree": 0}, "on_each_pair's_order": {"agree": 3, "disagree": 0}, "mean_difference": 0.04, "mean_absolute_difference_as_percent_of_the_mean_size": 5.3, "mean_absolute_difference_in_changes_between_members_as_percent_of_their_mean_size": 23.8}}}]}